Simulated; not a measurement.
{"material": "ZrO2 with La on 6.25% of the cation sites and compensating vacancies on 1.56% of the O sites, as a (111) film at -1% biaxial strain", "wanted": "its permittivity, stiffness and piezoelectric constants", "series": ["Fluorite oxides with 2 La on cation sites and 1 anion vacancy, in a cell of 32 formula units, as a (111) film at -1% strain: the host changes", "ZrO2 with 2 X on cation sites and 1 anion vacancy, in a cell of 32 formula units, as a (111) film at -1% strain: the element X changes", "ZrO2 with 2 La on cation sites and 1 anion vacancy, in a cell of 32 formula units, as a (111) film: the strain changes"], "method": "Plane-wave PAW DFT in our DFT code, at 0 K, in a neutral periodic cell of 32 formula units, Zr30La2O63, with a smooth cutoff centred at 570 eV (510 in HSE06). Structures were searched with the learned potential PET-MAD, and relaxed on the forces of r²SCAN+rVV10. The cations are in one fixed quasi-random arrangement. Vacancies and guest anions are on the lowest sites that a search of each stress-free phase found. The search for the tetragonal phase leans against forms in which Hf and Zr lose their eighth bond, so such a form can lie lower. The film is a bulk cell with no surfaces, whose plane is held at this strain from the same composition's stress-free polar phase (positive is tensile). It can stretch and shear out of that plane. The other phases are clamped to that plane, each in the lowest of the orientations that fit it best. One that wasn't found may last in an orientation that fits less well. Values in r²SCAN, PBEsol and LDA are each relaxed again in that functional, on its own lattice. Gaps are between the last filled and the first empty level on four k-points that include Γ, after a search for lower electronic states, and HSE06's are on the r²SCAN+rVV10 structures. Optical permittivities and Born charges are by perturbation theory, on k-points that our DFT code refines. The ions' harmonic response, the stiffness and the Berry phases are by finite differences on the k-point (¼, ¼, ¼).", "definitions": "Permittivities are relative and at fixed strain, stiffnesses are at fixed field, and piezoelectric constants are the proper ones. All are those of one domain, with no part from moving walls, hopping defects or a change of phase. Axes 1, 2 and 3 are x, y and z, which lie along or near each cell's a, b and c. In the polar phase a is the long axis, and c points along the polarisation as counted from the fluorite structure. The tetragonal phase has a cell like the fluorite's, and its fourfold axis is that of its largest shift, which is usually a. d33f is along the normal of the film, with the plane across it clamped. A mean is a third of the trace. Stiffnesses are the slopes of the stress in the strained state, and C13 is that of σ3. The effective polar frequency is that at which one vibration with all the Born charges' strength would give the ions' part of the permittivity. The shifts are means along axis 3, for a field or a strain along it, and linearity is tested only there. Coordinations are Hoppe's effective ones.", "known_errors": ["Mean errors of r²SCAN+rVV10 against measurements at room temperature, with marks that were set beforehand: monoclinic and polar fluorites' static permittivity, 17% on 4 values (mark 25%); bulk yttria-stabilised zirconia's static permittivity, 21% on 4 values (mark 20%) and 44% on 1 change with doping, which misses; doped tetragonal and cubic films' static permittivity, 41% on 6 values (mark 25%), which misses; yttria-stabilised zirconia's optical permittivity, 9% on 1 value (mark 10%).", "For HfO2 and its alloys alone, the sizes were off by these amounts: static permittivity −31 to +145% (8 values).", "For ZrO2 and its alloys alone, the sizes were off by these amounts: static permittivity −11 to +27% (6 values); optical permittivity +9% (1 value).", "Laboratories differ by up to about half on these permittivities. Stiffnesses, piezoelectric constants, strained films and uncompensated vacancies weren't checked against measurements.", "Against denser k-meshes, in one or two doped cells, the semilocal permittivities, stiffnesses and e33 moved by 0.2% at most, and the shears' e by under 2%, but the one k-point splits tetragonal HfO2's two equal principal values by up to 6%.", "In 16 polar cells VASP, along our DFT code's patterns of shifts, differed on average by 2.9% in the ions' part of ε33, 3.7% in e33 and 0.6% in C33.", "In 3 doped hafnias, the standard deviation between two or three quasi-random arrangements was 0 to 2% in the monoclinic phase's mean static permittivity, 1 to 5% in the polar one's, 18 to 39% in the tetragonal one's and 7 to 43% in e33.", "In 5 doped zirconias, the standard deviation between two or three quasi-random arrangements was 0 to 1% in the monoclinic phase's mean static permittivity, 1 to 10% in the polar one's, 2 to 7% in the tetragonal one's and 3 to 32% in e33."], "doubts": ["Some of these results are doubtful; see the notes after them."], "phases": {"polar orthorhombic (Pca2₁)": {"mean_static_permittivity": {"r²SCAN+rVV10": 25.5, "r²SCAN": 26.5, "PBEsol": 26.9, "LDA": 25.2}, "static_permittivity_normal_to_the_film": {"r²SCAN+rVV10": 26.5, "r²SCAN": 27.8, "PBEsol": 27.8, "LDA": 25.9}, "static_permittivity_11_22_33": {"r²SCAN+rVV10": [22.1, 26.3, 28.2], "r²SCAN": [23.1, 27.4, 29.0], "PBEsol": [23.1, 28.3, 29.1], "LDA": [21.6, 26.3, 27.8]}, "mean_optical_permittivity": {"r²SCAN+rVV10": 5.01, "r²SCAN": 4.99, "PBEsol": 5.47, "LDA": 5.45}, "e33_C_per_m2": {"r²SCAN+rVV10": -1.84, "r²SCAN": -1.61, "PBEsol": -1.72, "LDA": -2.05}, "e31_C_per_m2": {"r²SCAN+rVV10": -1.37, "r²SCAN": -1.57, "PBEsol": -1.23, "LDA": -0.9}, "e32_C_per_m2": {"r²SCAN+rVV10": -1.93, "r²SCAN": -1.92, "PBEsol": -1.79, "LDA": -1.75}, "e15_C_per_m2": {"r²SCAN+rVV10": -0.29, "r²SCAN": -0.42, "PBEsol": -0.27, "LDA": -0.15}, "e24_C_per_m2": {"r²SCAN+rVV10": 0.7, "r²SCAN": 0.69, "PBEsol": 0.75, "LDA": 0.77}, "d33f_pm_per_V": {"r²SCAN+rVV10": -4.96, "r²SCAN": -5.97, "PBEsol": -4.56, "LDA": -3.77}, "C11_C22_C33_GPa": {"r²SCAN+rVV10": [363, 355, 355], "r²SCAN": [344, 354, 360], "PBEsol": [352, 348, 347], "LDA": [384, 364, 356]}, "C23_C13_C12_GPa": {"r²SCAN+rVV10": [123, 118, 147], "r²SCAN": [122, 110, 137], "PBEsol": [124, 119, 145], "LDA": [131, 135, 164]}, "C44_C55_C66_GPa": {"r²SCAN+rVV10": [84, 80, 111], "r²SCAN": [82, 72, 105], "PBEsol": [78, 75, 105], "LDA": [83, 83, 114]}, "gap_eV": {"r²SCAN+rVV10": 3.84, "r²SCAN": 3.89, "PBEsol": 3.39, "LDA": 3.37, "HSE06": 4.9}, "lattice_constants_A": {"r²SCAN+rVV10": [5.274, 5.07, 5.121], "r²SCAN": [5.291, 5.082, 5.136], "PBEsol": [5.258, 5.06, 5.11], "LDA": [5.213, 5.024, 5.069]}, "what_explains_them_in_r²SCAN+rVV10": {"angles_deg": [89.1, 89.2, 89.3], "volume_per_cation_site_A3": 34.22, "density_g_per_cm3": 6.1, "by_element": {"La": {"coordination": 6.6, "bond_A": 2.389, "bader_charge_e": 2.14, "mean_born_charge_e": 4.33, "shift_against_O_pm_per_MV_per_cm": 1.05, "shift_against_O_pm_per_percent_of_strain": -2.07}, "Zr": {"coordination": 6.6, "bond_A": 2.138, "bader_charge_e": 2.68, "mean_born_charge_e": 5.35, "shift_against_O_pm_per_MV_per_cm": 0.98, "shift_against_O_pm_per_percent_of_strain": -1.28}, "O": {"coordination": 3.3, "bond_A": 2.143, "bader_charge_e": -1.34, "mean_born_charge_e": -2.69}}, "mean_stress_in_the_plane_GPa": -3.4, "anions'_mean_polar_shift_A": 0.281, "vacancies'_and_guest_anions'_sites": [{"what": "anion vacancy", "bonded_sites": ["La", "Zr", "Zr"], "nearest_dopant_A": 2.0}], "effective_polar_frequency_per_cm": 298, "ions'_part_of_the_permittivity_33": {"linear": 23.3, "between fields of ±1 MV/cm": 23.3}, "with_the_ions_clamped": {"e33_C_per_m2": 0.62, "C33_GPa": 418}, "ions'_part_of_e33_C_per_m2": {"linear": -2.46, "between strains of ±0.5%": -2.46}}}, "tetragonal (P4₂/nmc)": {"orientation": "It has its fourfold axis at about 55° to the film's normal.", "mean_static_permittivity": {"r²SCAN+rVV10": 91.3, "r²SCAN": 54.5, "PBEsol": 93.8, "LDA": 44.0}, "static_permittivity_normal_to_the_film": {"r²SCAN+rVV10": 135.8, "r²SCAN": 65.4, "PBEsol": 136.2, "LDA": 49.3}, "static_permittivity's_principal_values": {"r²SCAN+rVV10": [21.3, 51.7, 201.0], "r²SCAN": [21.4, 56.8, 85.2], "PBEsol": [22.8, 54.0, 204.6], "LDA": [23.2, 42.7, 66.3]}, "mean_optical_permittivity": {"r²SCAN+rVV10": 5.04, "r²SCAN": 5.0, "PBEsol": 5.51, "LDA": 5.53}, "gap_eV": {"r²SCAN+rVV10": 4.35, "r²SCAN": 4.42, "PBEsol": 3.87, "LDA": 3.83, "HSE06": 5.48}, "lattice_constants_A": {"r²SCAN+rVV10": [5.229, 5.118, 5.114], "r²SCAN": [5.256, 5.136, 5.131], "PBEsol": [5.207, 5.104, 5.102], "LDA": [5.143, 5.065, 5.063]}, "share_of_Hf_and_Zr_with_eight_bonds_of_those_that_vacancies_allow": {"r²SCAN+rVV10": 0.95, "r²SCAN": 0.72, "PBEsol": 0.95, "LDA": 0.95}, "what_explains_them_in_r²SCAN+rVV10": {"angles_deg": [88.7, 89.8, 89.3], "volume_per_cation_site_A3": 34.2, "density_g_per_cm3": 6.103, "by_element": {"La": {"coordination": 7.1, "bond_A": 2.417, "bader_charge_e": 2.15, "mean_born_charge_e": 4.28, "shift_against_O_pm_per_MV_per_cm": 3.64}, "Zr": {"coordination": 6.5, "bond_A": 2.15, "bader_charge_e": 2.69, "mean_born_charge_e": 5.42, "shift_against_O_pm_per_MV_per_cm": 4.33}, "O": {"coordination": 3.3, "bond_A": 2.158, "bader_charge_e": -1.35, "mean_born_charge_e": -2.72}}, "mean_stress_in_the_plane_GPa": -0.3, "anions'_mean_tetragonal_shift_along_a_b_c_A": [0.25, 0.02, 0.04], "vacancies'_and_guest_anions'_sites": [{"what": "anion vacancy", "bonded_sites": ["La", "Zr", "Zr", "Zr"], "nearest_dopant_A": 2.1}], "effective_polar_frequency_per_cm": 146, "ions'_part_of_the_permittivity_33": {"linear": 118.6, "between fields of ±1 MV/cm": 101.1}}}, "monoclinic (P2₁/c)": {"not_found": "It relaxed to a structure nearer to the tetragonal phase. It ended 0.24 Å rms from the pure tetragonal phase, with 1 atom over 0.7 Å from its sites, and 11% of the way to the polar phase."}}, "changes": {"from": "ZrO2 with La on 6.25% of the cation sites and compensating vacancies on 1.56% of the O sites, as a (111) film at 0% biaxial strain", "the polar phase's static permittivity normal to the film": {"r²SCAN+rVV10": 0.0, "r²SCAN": 0.4, "PBEsol": 0.0, "LDA": -0.2, "methods_agree_on_the_sign": "too close to tell"}, "the polar phase's e33, in C/m²": {"r²SCAN+rVV10": -0.22, "r²SCAN": -0.18, "PBEsol": -0.2, "LDA": -0.28, "methods_agree_on_the_sign": "yes"}, "the polar phase's d33 with its plane clamped, in pm/V": {"r²SCAN+rVV10": -1.34, "r²SCAN": -2.09, "PBEsol": -1.38, "LDA": -1.18, "methods_agree_on_the_sign": "yes"}, "the tetragonal phase's static permittivity normal to the film, with its fourfold axis at about 55° to the film's normal": {"r²SCAN+rVV10": 86.8, "r²SCAN": 16.7, "PBEsol": 89.0, "LDA": 0.0, "methods_agree_on_the_sign": "too close to tell"}}, "r²SCAN+rVV10_structure_of_the_polar_phase": {"cell_A": [[10.548, 0.067, 0.086], [0.054, 10.139, 0.086], [0.054, 0.067, 10.241]], "fractional_positions": {"La": "0.9936 0.0019 0.9925; 0.7522 0.5063 0.7506", "Zr": "0.9848 0.9913 0.5012; 0.0203 0.7526 0.7467; 0.0191 0.7568 0.2491; 0.9883 0.4894 0.0004; 0.9849 0.4903 0.4970; 0.0120 0.2594 0.7480; 0.0179 0.2621 0.2559; 0.7625 0.9826 0.7439; 0.7666 0.9940 0.2552; 0.7402 0.7673 0.0190; 0.7359 0.7614 0.4929; 0.7665 0.4899 0.2491; 0.7327 0.2573 0.0033; 0.7345 0.2557 0.4993; 0.4865 0.9928 0.9972; 0.4836 0.9947 0.4965; 0.4986 0.7638 0.7408; 0.5144 0.7582 0.2483; 0.4873 0.4895 0.0059; 0.4868 0.4876 0.5035; 0.5141 0.2518 0.7529; 0.5162 0.2579 0.2525; 0.2595 0.9906 0.7498; 0.2657 0.9911 0.2480; 0.2384 0.7537 0.9989; 0.2335 0.7574 0.4964; 0.2653 0.4836 0.7482; 0.2682 0.4903 0.2534; 0.2352 0.2629 0.0058; 0.2347 0.2559 0.4999", "O": "0.8567 0.8379 0.8674; 0.8837 0.8473 0.6221; 0.8702 0.8563 0.3757; 0.8762 0.8468 0.1339; 0.9477 0.5852 0.8174; 0.8242 0.5939 0.5463; 0.9378 0.5848 0.3068; 0.8109 0.5836 0.0500; 0.8731 0.3382 0.8809; 0.8832 0.3536 0.6210; 0.8660 0.3562 0.3758; 0.8852 0.3591 0.1289; 0.9259 0.0833 0.7835; 0.8085 0.0794 0.5577; 0.9343 0.0913 0.3201; 0.8071 0.0958 0.0835; 0.6156 0.8585 0.8730; 0.6282 0.8881 0.6232; 0.6144 0.8916 0.3741; 0.6320 0.9011 0.1267; 0.5831 0.6459 0.5891; 0.6872 0.6637 0.3129; 0.5724 0.6565 0.0716; 0.6086 0.3767 0.8827; 0.6263 0.3791 0.6217; 0.6190 0.3958 0.3745; 0.6340 0.3924 0.1280; 0.6749 0.1390 0.8323; 0.5660 0.1514 0.5748; 0.6793 0.1592 0.3250; 0.5597 0.1591 0.0744; 0.3646 0.8559 0.8713; 0.3790 0.8567 0.6179; 0.3655 0.8552 0.3706; 0.3902 0.8554 0.1196; 0.4632 0.5881 0.8245; 0.3273 0.5947 0.5771; 0.4363 0.5914 0.3258; 0.3230 0.5904 0.0749; 0.3659 0.3571 0.8751; 0.3832 0.3518 0.6255; 0.3698 0.3563 0.3779; 0.3830 0.3537 0.1279; 0.4281 0.0851 0.8181; 0.3156 0.0902 0.5728; 0.4321 0.0905 0.3214; 0.3171 0.0871 0.0677; 0.1249 0.8765 0.8630; 0.1337 0.8926 0.6194; 0.1158 0.8931 0.3735; 0.1461 0.8815 0.1295; 0.1973 0.6507 0.8203; 0.0729 0.6541 0.5694; 0.1848 0.6566 0.3229; 0.0657 0.6610 0.0649; 0.1191 0.3891 0.8761; 0.1350 0.3914 0.6268; 0.1200 0.3939 0.3766; 0.1374 0.4056 0.1276; 0.1710 0.1479 0.8337; 0.0660 0.1607 0.5656; 0.1868 0.1587 0.3241; 0.0769 0.1775 0.0870"}}, "notes_on_the_results": {"doubts": ["In r²SCAN the tetragonal cell has distorted with the cell's own period, and only 72% of the Hf and Zr that could have eight bonds keep them. That can halve its permittivity. The other methods are in a less distorted form.", "The methods disagree widely on the tetragonal phase's mean static permittivity: from 44.0 to 93.8."]}, "run_times": ["one phase's search with PET-MAD, and its r²SCAN+rVV10 relaxations in our DFT code, 6 runs (95 atoms): 707 to 3,604 s each on 4 vCPUs (AMD EPYC).", "one phase's r²SCAN+rVV10 relaxations in our DFT code as a clamped film, with starts and steps from PET-MAD, 3 runs (95 atoms): 139 to 613 s each on 8 vCPUs (AMD EPYC, Intel Xeon).", "r²SCAN+rVV10 relaxations and responses to fields and strains, for 2 phases, in our DFT code (95 atoms): 2,783 s on 16 vCPUs (Intel Xeon).", "the phases relaxed again in r²SCAN, in our DFT code, with steps from PET-MAD (95 atoms): 204 s on 8 vCPUs (AMD EPYC).", "r²SCAN relaxations and responses to fields and strains, for 2 phases, in our DFT code (95 atoms): 950 s on 16 vCPUs (AMD EPYC).", "the phases relaxed again in PBEsol, in our DFT code, with steps from PET-MAD (95 atoms): 140 s on 8 vCPUs (AMD EPYC).", "PBEsol relaxations and responses to fields and strains, for 2 phases, in our DFT code (95 atoms): 1,487 s on 16 vCPUs (Intel Xeon).", "the phases relaxed again in LDA, in our DFT code, with steps from PET-MAD (95 atoms): 90 s on 8 vCPUs (AMD EPYC).", "LDA relaxations and responses to fields and strains, for 2 phases, in our DFT code (95 atoms): 1,091 s on 16 vCPUs (Intel Xeon).", "HSE06 single points in our DFT code, with a search for lower electronic states (95 atoms): 850 s on 16 vCPUs (Intel Xeon)."]}